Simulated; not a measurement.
{"formula": "Cs2In2(Te4O10)(TeO3)2", "space_group": "P-1", "property": "relaxed structure and ground state", "method": {"name": "LAK", "program": "VASP 6.6.1", "in_general": "The crystal is relaxed with density functional theory in VASP, a plane-wave PAW code, using LAK, a meta-GGA functional, with spin. DFT starts from a learned potential's guess (PET-MAD or PET-OMat) where that lies near the starting structure, and from the starting structure too where the guess goes far. A few collinear magnetic orders are tried wherever a moment survives, and the relaxation keeps the starting symmetry unless such an order lowers it. All this is at 0 K, for perfectly ordered crystals, without zero-point energy, spin–orbit coupling, a Hubbard U or long-range dispersion forces. VASP gives the energies, forces and stresses, and our own optimiser moves the atoms and the cell, with the stress corrected for the finite cutoff."}, "notes": ["Its formula, as written here, counts as 2 formula units."], "structure": {"cell": {"a": 5.882, "b": 7.838, "c": 11.472, "alpha": 79.92, "beta": 89.34, "gamma": 69.46}, "sites": [["Cs", "2i", 0.1859, 0.6083, 0.3392], ["In", "1a", 0, 0, 0], ["In", "1f", 0.5, 0, 0.5], ["Te", "2i", 0.0813, 0.8214, 0.653], ["Te", "2i", 0.2188, 0.5091, 0.9206], ["Te", "2i", 0.4879, 0.0194, 0.1694], ["O", "2i", 0.1119, 0.47, 0.0995], ["O", "2i", 0.1575, 0.2193, 0.4326], ["O", "2i", 0.1743, 0.7576, 0.9193], ["O", "2i", 0.2233, 0.5713, 0.7349], ["O", "2i", 0.2368, 0.1279, 0.8997], ["O", "2i", 0.2793, 0.8925, 0.146], ["O", "2i", 0.3094, 0.8028, 0.5366], ["O", "2i", 0.4114, 0.0856, 0.6714]], "relaxed_in": "LAK", "starting_structure": "a measured one from the Crystallography Open Database", "before_relaxation": {"space_group": "P-1", "cell": {"a": 5.808, "b": 7.746, "c": 11.288, "alpha": 79.55, "beta": 89.42, "gamma": 69.38}, "sites": [["Cs", "2i", 0.1813, 0.61, 0.3391], ["In", "1a", 0, 0, 0], ["In", "1f", 0.5, 0, 0.5], ["Te", "2i", 0.0766, 0.8259, 0.6523], ["Te", "2i", 0.2215, 0.5085, 0.9205], ["Te", "2i", 0.4861, 0.0241, 0.1659], ["O", "2i", 0.1107, 0.465, 0.1026], ["O", "2i", 0.1648, 0.2218, 0.4293], ["O", "2i", 0.184, 0.7561, 0.9228], ["O", "2i", 0.2338, 0.5731, 0.7342], ["O", "2i", 0.2395, 0.1287, 0.9023], ["O", "2i", 0.2743, 0.8955, 0.1481], ["O", "2i", 0.2936, 0.8137, 0.5306], ["O", "2i", 0.4068, 0.0767, 0.6727]]}}, "values": {"volume_Å3_per_atom": 18.73, "density_g_per_cm3": 5.17, "formation_energy_eV_per_atom": -1.483, "band_gap_eV": 3.66, "least_direct_gap_eV": 3.7, "magnetic_order": "none"}, "measured": ["Measured at 298 K: a = 5.808 Å, b = 7.746 Å, c = 11.288 Å, α = 79.55°, β = 89.42° and γ = 69.38° (Bae et al., Inorganic Chemistry, 2014; COD 4341257). The relaxed volume is 4.3% larger. In the measured cell, the relaxed fractional coordinates put every atom within 0.12 Å of its measured place."], "notes_on_the_results": {"notes": ["Relaxed Cs₂In₂(Te₄O₁₀)(TeO₃)₂ (its formula unit is taken as CsInTe₃O₈): space group P-1, 26 atoms in the primitive cell, 18.73 Å³ per atom, 5.17 g/cm³", "Neighbours: Cs has 10 O at 3.05 to 3.61 Å [1 more O at 3.91 Å]. In1 and In2 have 6 O at 2.18 to 2.19 Å [InO₆ octahedron, angles 86 to 94°]. Te1 and Te3 have 3 O at 1.87 to 1.91 Å [TeO₃ trigonal pyramid]. Te2 has 4 O at 1.87 to 2.14 Å. O1 has 2 Te at 1.91 and 2.14 Å (103° apart) and 1 Cs at 3.21 Å. O2 has 1 Te at 1.87 Å, 1 In at 2.18 Å (Te–O–In 123°) and 2 Cs at 3.11 and 3.46 Å. O3 has 1 Te at 1.87 Å and 1 In at 2.18 Å (Te–O–In 146°). O4 has 2 Te at 1.91 and 2.10 Å (120° apart) and 2 Cs at 3.37 and 3.42 Å. O5 and O8 have 1 Te at 1.88 to 1.89 Å, 1 In at 2.19 Å (Te–O–In 120 to 136°) and 1 Cs at 3.48 to 3.54 Å. O6 has 1 Te at 1.88 Å, 1 In at 2.19 Å (Te–O–In 121°) and 1 Cs at 3.05 Å. O7 has 1 Te at 1.87 Å, 1 In at 2.19 Å (Te–O–In 121°) and 2 Cs at 3.16 and 3.61 Å.", "Formation energy: −1.483 eV per atom, from bcc Cs (space group Im-3m), tetragonal In (space group I4/mmm), trigonal Te (space group P3_121) and O₂ molecules.", "Magnetism: no moments survive from a start with parallel spins.", "Band gap (LAK): 3.66 eV, indirect, from a point near k = (0.26, 0.56, 0.47) to the zone-boundary point k = (0.5, 0.5, 0). The least direct gap is 3.70 eV, at a point near k = (0.44, 0.61, 0.51). Here k is in the reciprocal axes of the conventional cell."]}, "run_times": {"this_calculation": ["The learned potential PET-MAD, first guess at the structure, which DFT may not use (26 atoms): 19 s on 4 vCPUs (Intel Xeon).", "VASP, LAK single point, 2 runs (26 atoms): 3.5 min (12 k-points, spin-polarised, light settings) and 6.2 min (48 k-points) on 16 vCPUs.", "The learned potential PET-OMat, finite-difference Hessian to precondition DFT's relaxation (26 atoms): 15 s on 4 vCPUs (Intel Xeon).", "VASP, LAK relaxation (26 atoms, 12 k-points, 8 steps): 13 min on 16 vCPUs (AMD EPYC).", "VASP, LAK single point with band energies (26 atoms, 24 k-points, bands at 177 k-points): 39 min on 16 vCPUs (Intel Xeon).", "Together these used 17 vCPU-hours."]}}